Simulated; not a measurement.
{"formula": "Ca6Pd2O", "space_group": "P2_1/c", "property": "Bader charges", "method": {"name": "r²SCAN, with Bader's analysis of the density", "program": "our DFT code", "known_error": "In our tests on over 100 crystals, our DFT code's and VASP's mean charges of an element differed by 0.01 e in the median, and by about 0.3 e at most, in perchlorates, where our DFT code's match a calculation with all the electrons."}, "notes": ["A Bader charge is not an oxidation state: in a salt it's usually smaller, and in an alloy it also counts how the atoms share the space.", "Our own script averages the atoms' charges, and gives any maximum of the density on a bond between two like atoms of a non-metal or metalloid to those atoms.", "Electrons between the atoms, as in an electride, count as an atom's unless the density has a maximum there."], "values": {"mean_charges_e": {"Ca": 1.24, "Pd": -2.93, "O": -1.59}, "mean_basin_volumes_Å3": {"Ca": 17.5, "Pd": 55.8, "O": 17.3}}, "structure": {"cell": {"a": 6.617, "b": 7.466, "c": 11.447, "beta": 124.13}, "sites": [["Ca", "4e", 0.1217, 0.0352, 0.2387], ["Ca", "4e", 0.2158, 0.6999, 0.0595], ["Ca", "4e", 0.3629, 0.161, 0.0578], ["Pd", "4e", 0.288, 0.1038, 0.7519], ["O", "2a", 0, 0, 0]], "relaxed_in": "r²SCAN", "starting_structure": "a calculated one from the Alexandria database"}, "ground_state": {"method": "r²SCAN", "program": "our DFT code", "energy_above_hull_meV_per_atom": 63, "magnetic_order": "none"}, "run_times": {"this_property": ["Our DFT code, r²SCAN single point with Bader charges (18 atoms, 200 k-points): 56 s on 16 vCPUs (Intel Xeon)."]}}